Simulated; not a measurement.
{"material": "amorphous SiO₂/largely crystalline HfO₂ with an oxide layer of 75% Mo and 25% Ba", "family": "dipole layers between amorphous silica and largely crystalline hafnia", "design": {"dopant": "Mo", "codopant": "Ba", "share": 25}, "added_cations_1e14_per_cm2": {"Ba": 1.81, "Mo": 5.44}, "method": "Learned potentials made this structure. NEP89 quenched the two films, and PET-MAD relaxed them, and then, with every mass set to 25 u, melted the middle of the stack at 5000 K, held it at 3200 K for 4.5 ps, cooled it to 1400 K in 9 ps and then to 100 K, and relaxed it. r²SCAN at 500 eV (PAW, Γ point, dipole correction) then relaxed it for up to 12 steps, towards 0.12 eV/Å. Atoms tagged 0 stayed where the potentials put them, and those tagged 2 moved as one body. The undoped stacks' and crystalline oxides' values were calculated beforehand in the DFT code, with the same PAW files. A threshold shift is the vacuum step of a blank, which is the same stack with a layer of HfO₂, less this stack's.", "check_against_measurements": "This method missed its check: for six elements, differences between mean shifts were 0.32 V off, where 0.25 was allowed and predicting no change gives 0.44. That supports a large change's direction, and not its size. The other quantities are unchecked. No measured shift was compared for Ba. No measured shift was compared for Mo.", "limits": "There is no silicon channel, gate metal or fixed charge, and the layer was put at the interface by hand. The potentials have no explicit long-range electrostatics. PET-MAD's energies favour large dipoles more than r²SCAN's do, so it probably exaggerates differences between layers. The slab's free faces can set its gap. The melt's height is fixed by an assumed volume for each oxide, which the added thickness mostly repeats.", "note": "This is one small glass. Its step scatters from glass to glass by 0.6 to 1.2 V, depending on the layer, so only the mean of many is a prediction. A state's shares are as the DFT code divides it among the atoms, and another division would give other shares.", "zero_of_the_shifts": "The blank only adds HfO₂ to HfO₂, which should shift nothing, yet its vacuum step lies 0.26 ± 0.05 V from that of the stack with no layer, for an unknown cause. So the zero of these shifts is unsure by about that much, and those from the blank were mostly more negative than the measured ones.", "threshold_shift_of_all_cells_V": {"mean": -0.727, "standard_error": 0.089, "cells": 125, "mean_from_the_stack_with_no_layer": -0.458}, "r2SCAN": {"vacuum_step_hafnia_less_silica_eV": -0.48, "slab_gap_eV": 2.103, "highest_filled_state_shares": {"Si": 0.04, "O": 0.94, "Hf": 0.0, "Mo": 0.01, "Ba": 0.01}, "lowest_empty_state_shares": {"Si": 0.02, "O": 0.37, "Hf": 0.01, "Mo": 0.6, "Ba": 0.0}, "threshold_shift_V": -1.386, "largest_force_left_eV_per_angstrom": 0.113, "dopants": {"Ba": {"effective_coordination_number": 5.91, "oxygen_bond_angstrom": 2.76, "share_of_its_oxygens_on_Si": 0.27, "share_of_its_oxygens_on_Hf": 0.27}, "Mo": {"effective_coordination_number": 3.93, "oxygen_bond_angstrom": 1.782, "share_of_its_oxygens_on_Si": 0.12, "share_of_its_oxygens_on_Hf": 0.52}}, "Si_O_Si_bridges": 46, "oxygens_on_one_Si": 4, "O_O_bonds": 0}, "structure_from_the_learned_potentials": {"cell_angstrom": [10.5, 10.5, 31.0], "elements": "Si O O O O Si O Si O O O O O O O O Si O O O O Si Si O Si Si Si Si O O O O O O O O O Si O O O Si Si O O O Si O Si Si Si Si O O Si O O O O O O O Si Si O O Si Si O Si O O O O O O O Hf O O O O O O Hf Hf Hf Hf Hf Hf Hf O O Hf Hf Hf Hf Hf Hf Hf Hf Hf Hf O O O O O Hf O O O Hf O O Hf O O O O O O O O O O O O O Hf O O Hf O O O O O Hf O O O O O Mo O O O O O Mo Ba Mo O O O O O O O O O Ba O Mo O Mo O O O O Mo", "tags": "0000011001100101111111111000100010000001101111100111010010010100111111102211121211121211122221211111122122122111212211122212221222112222111221121111111111111111111111111111", "positions_angstrom": [[9.438, 1.567, 7.576], [3.667, 6.087, 7.736], [10.252, 8.343, 5.956], [7.912, 2.169, 7.729], [0.241, 3.894, 8.858], [0.844, 8.032, 12.178], [3.658, 10.221, 12.992], [0.986, 3.529, 7.484], [6.335, 0.138, 7.491], [6.458, 6.381, 12.393], [4.102, 10.336, 10.453], [3.45, 8.221, 9.259], [4.907, 9.695, 5.599], [0.502, 0.813, 11.634], [9.073, 8.654, 8.455], [1.012, 4.077, 13.677], [0.182, 5.072, 12.711], [6.557, 0.271, 11.366], [0.453, 4.998, 11.114], [3.245, 9.643, 19.184], [2.386, 8.324, 11.738], [6.155, 7.282, 11.064], [8.11, 0.521, 11.613], [0.63, 6.634, 13.054], [9.937, 4.846, 9.845], [6.342, 1.71, 7.846], [2.511, 9.424, 8.669], [1.383, 8.343, 6.159], [0.504, 9.233, 13.281], [2.467, 2.821, 7.607], [5.47, 8.047, 7.539], [5.261, 2.635, 7.03], [8.45, 2.098, 11.759], [9.355, 0.16, 6.796], [1.267, 4.969, 6.81], [10.402, 2.577, 6.72], [9.43, 6.233, 9.196], [3.481, 10.419, 6.011], [10.253, 1.352, 8.97], [1.465, 10.099, 9.704], [5.428, 6.589, 9.755], [2.72, 5.62, 6.489], [4.062, 1.299, 13.316], [8.535, 4.188, 10.328], [5.766, 1.783, 9.395], [5.07, 8.317, 11.661], [1.296, 2.601, 14.311], [7.583, 8.795, 6.211], [6.082, 9.27, 6.676], [5.23, 1.013, 10.715], [3.759, 9.259, 11.699], [9.09, 7.719, 9.794], [2.229, 6.995, 5.726], [9.027, 10.32, 10.452], [9.071, 9.065, 6.867], [2.196, 9.582, 5.441], [0.124, 1.487, 14.013], [1.453, 8.596, 7.765], [3.56, 4.339, 5.823], [7.631, 7.779, 10.538], [3.37, 10.364, 7.651], [10.305, 8.019, 10.906], [4.518, 7.212, 8.548], [3.714, 2.834, 6.51], [8.765, 10.474, 13.017], [9.122, 4.555, 12.856], [10.392, 0.238, 13.033], [8.196, 3.678, 11.815], [2.673, 2.058, 13.74], [0.085, 0.33, 10.144], [4.547, 1.934, 11.852], [3.457, 1.497, 5.58], [0.296, 9.879, 23.533], [3.8, 2.105, 23.741], [8.705, 7.229, 14.532], [7.846, 5.925, 20.171], [8.871, 0.678, 21.565], [7.299, 0.633, 25.122], [0.272, 1.993, 20.492], [7.295, 9.878, 23.534], [4.026, 2.721, 19.51], [5.45, 3.227, 21.983], [2.108, 3.27, 21.946], [5.547, 7.039, 25.552], [7.097, 4.455, 21.432], [3.798, 0.631, 25.12], [8.774, 2.087, 20.05], [7.253, 9.856, 21.272], [5.601, 4.573, 16.775], [2.047, 8.47, 24.017], [9.048, 3.223, 24.037], [9.046, 4.597, 25.506], [2.049, 1.783, 25.557], [9.456, 7.572, 20.382], [5.548, 8.469, 24.017], [0.387, 0.182, 21.439], [3.757, 2.201, 21.372], [5.728, 1.769, 18.99], [6.037, 6.882, 19.519], [3.616, 6.376, 21.652], [3.781, 9.47, 21.213], [7.297, 5.889, 25.132], [3.797, 5.89, 25.131], [5.582, 8.809, 21.97], [9.047, 7.038, 25.552], [5.546, 9.844, 25.484], [7.602, 8.603, 16.612], [2.045, 4.597, 25.506], [5.548, 3.221, 24.038], [4.238, 7.61, 20.237], [2.637, 5.263, 20.388], [1.621, 0.886, 18.171], [0.297, 5.889, 25.13], [2.156, 6.292, 17.712], [3.795, 4.629, 23.552], [0.298, 0.633, 25.12], [2.434, 0.538, 21.493], [6.227, 2.854, 17.367], [10.436, 10.394, 16.223], [0.296, 4.631, 23.551], [5.547, 4.598, 25.506], [7.298, 4.631, 23.551], [2.395, 8.134, 21.935], [0.298, 2.108, 23.742], [9.05, 9.842, 25.485], [2.046, 7.039, 25.55], [7.369, 8.407, 19.847], [3.798, 7.353, 23.735], [0.296, 7.352, 23.734], [9.048, 8.468, 24.017], [5.568, 5.878, 21.348], [8.953, 3.521, 21.735], [2.049, 3.222, 24.037], [9.048, 1.781, 25.559], [7.297, 7.352, 23.734], [7.299, 2.107, 23.743], [4.794, 5.371, 18.607], [3.604, 4.159, 16.804], [0.679, 4.153, 20.765], [5.55, 1.782, 25.559], [2.048, 9.844, 25.486], [0.047, 6.037, 20.918], [6.546, 9.062, 14.174], [3.793, 9.878, 23.532], [5.892, 4.976, 13.556], [1.501, 3.832, 18.798], [6.654, 3.842, 12.265], [2.95, 9.127, 16.38], [0.105, 9.237, 20.17], [9.68, 6.948, 18.309], [2.887, 4.875, 18.34], [7.141, 0.883, 15.543], [7.166, 7.785, 15.148], [8.787, 8.548, 21.968], [5.158, 1.432, 14.418], [5.164, 7.984, 17.816], [5.084, 0.626, 20.846], [5.149, 0.352, 17.516], [7.109, 5.723, 17.702], [4.242, 4.762, 13.406], [9.51, 4.086, 19.201], [6.448, 3.937, 14.935], [0.428, 7.815, 15.97], [7.35, 0.647, 19.57], [4.084, 9.381, 17.662], [7.014, 3.177, 19.881], [0.407, 1.334, 17.102], [1.15, 2.639, 15.942], [5.9, 6.301, 15.154], [9.48, 4.9, 16.56], [9.411, 1.774, 18.0], [8.892, 5.356, 18.09]]}, "structure_after_r2SCAN": {"cell_angstrom": [10.5, 10.5, 31.0], "elements": "Si O O O O Si O Si O O O O O O O O Si O O O O Si Si O Si Si Si Si O O O O O O O O O Si O O O Si Si O O O Si O Si Si Si Si O O Si O O O O O O O Si Si O O Si Si O Si O O O O O O O Hf O O O O O O Hf Hf Hf Hf Hf Hf Hf O O Hf Hf Hf Hf Hf Hf Hf Hf Hf Hf O O O O O Hf O O O Hf O O Hf O O O O O O O O O O O O O Hf O O Hf O O O O O Hf O O O O O Mo O O O O O Mo Ba Mo O O O O O O O O O Ba O Mo O Mo O O O O Mo", "tags": "0000011001100101111111111000100010000001101111100111010010010100111111102211121211121211122221211111122122122111212211122212221222112222111221121111111111111111111111111111", "positions_angstrom": [[9.438, 1.567, 7.576], [3.667, 6.087, 7.736], [10.252, 8.343, 5.956], [7.912, 2.169, 7.729], [0.241, 3.894, 8.858], [0.884, 8.011, 12.148], [3.639, 10.196, 12.971], [0.986, 3.529, 7.484], [6.335, 0.138, 7.491], [6.571, 6.402, 12.367], [4.16, 10.314, 10.447], [3.45, 8.221, 9.259], [4.907, 9.695, 5.599], [0.558, 0.883, 11.629], [9.073, 8.654, 8.455], [1.085, 4.045, 13.607], [0.225, 5.061, 12.698], [6.635, 0.229, 11.347], [0.462, 4.996, 11.097], [3.571, 9.743, 19.158], [2.423, 8.291, 11.694], [6.191, 7.289, 11.057], [8.171, 0.524, 11.643], [0.704, 6.617, 13.023], [9.938, 4.848, 9.844], [6.342, 1.71, 7.846], [2.511, 9.424, 8.669], [1.383, 8.343, 6.159], [0.58, 9.24, 13.224], [2.467, 2.821, 7.607], [5.47, 8.047, 7.539], [5.261, 2.635, 7.03], [8.465, 2.109, 11.767], [9.355, 0.16, 6.796], [1.267, 4.969, 6.81], [10.402, 2.577, 6.72], [9.43, 6.233, 9.196], [3.481, 10.419, 6.011], [10.253, 1.352, 8.97], [1.488, 10.111, 9.711], [5.439, 6.603, 9.753], [2.72, 5.62, 6.489], [4.156, 1.234, 13.327], [8.542, 4.191, 10.336], [5.795, 1.77, 9.399], [5.096, 8.298, 11.679], [1.439, 2.611, 14.292], [7.583, 8.795, 6.211], [6.082, 9.27, 6.676], [5.301, 0.974, 10.721], [3.786, 9.236, 11.683], [9.106, 7.72, 9.791], [2.229, 6.995, 5.726], [9.097, 10.315, 10.493], [9.071, 9.065, 6.867], [2.196, 9.582, 5.441], [0.286, 1.451, 14.058], [1.453, 8.596, 7.765], [3.56, 4.339, 5.823], [7.646, 7.814, 10.508], [3.37, 10.364, 7.651], [10.328, 8.002, 10.894], [4.518, 7.212, 8.548], [3.714, 2.834, 6.51], [8.865, 10.528, 13.044], [9.163, 4.544, 12.866], [10.496, 0.257, 13.029], [8.208, 3.69, 11.827], [2.824, 2.086, 13.733], [0.125, 0.363, 10.157], [4.65, 1.884, 11.876], [3.457, 1.497, 5.58], [0.713, 10.086, 23.509], [4.217, 2.312, 23.718], [8.985, 7.298, 14.553], [8.241, 6.066, 20.078], [9.262, 0.856, 21.55], [7.716, 0.839, 25.098], [0.647, 2.161, 20.481], [7.712, 10.085, 23.511], [4.426, 2.945, 19.503], [5.852, 3.429, 21.964], [2.492, 3.46, 21.925], [5.964, 7.246, 25.529], [7.502, 4.642, 21.402], [4.215, 0.838, 25.097], [9.16, 2.227, 20.008], [7.67, 10.014, 21.249], [5.926, 4.727, 16.8], [2.464, 8.677, 23.994], [9.464, 3.43, 24.014], [9.462, 4.804, 25.483], [2.465, 1.989, 25.533], [9.872, 7.787, 20.312], [5.964, 8.676, 23.994], [0.787, 0.366, 21.43], [4.144, 2.407, 21.358], [6.101, 1.941, 18.986], [6.437, 7.061, 19.47], [4.064, 6.575, 21.654], [4.178, 9.666, 21.183], [7.713, 6.096, 25.108], [4.213, 6.096, 25.108], [5.996, 9.024, 21.946], [9.463, 7.245, 25.529], [5.962, 10.05, 25.461], [7.826, 8.834, 16.504], [2.462, 4.804, 25.482], [5.965, 3.428, 24.014], [4.68, 7.81, 20.23], [3.084, 5.467, 20.419], [2.092, 1.155, 18.214], [0.714, 6.095, 25.107], [2.524, 6.439, 17.759], [4.212, 4.836, 23.529], [0.715, 0.839, 25.097], [2.822, 0.728, 21.474], [6.644, 3.027, 17.369], [10.994, 10.381, 16.348], [0.713, 4.837, 23.527], [5.964, 4.804, 25.482], [7.714, 4.838, 23.528], [2.818, 8.327, 21.917], [0.714, 2.314, 23.718], [9.467, 10.049, 25.462], [2.463, 7.245, 25.527], [7.79, 8.573, 19.807], [4.214, 7.56, 23.712], [0.713, 7.559, 23.71], [9.464, 8.675, 23.994], [6.012, 6.072, 21.319], [9.411, 3.747, 21.697], [2.466, 3.428, 24.014], [9.465, 1.988, 25.536], [7.714, 7.559, 23.711], [7.716, 2.314, 23.719], [5.17, 5.554, 18.608], [3.94, 4.279, 16.873], [0.969, 4.317, 20.851], [5.967, 1.988, 25.536], [2.465, 10.051, 25.462], [0.417, 6.232, 20.856], [6.804, 9.024, 14.03], [4.209, 10.084, 23.509], [5.925, 5.034, 13.545], [1.845, 4.04, 18.896], [6.67, 3.863, 12.265], [3.318, 9.241, 16.343], [0.516, 9.445, 20.126], [10.048, 7.12, 18.255], [3.249, 5.024, 18.411], [7.328, 0.966, 15.54], [7.437, 7.857, 15.118], [9.206, 8.719, 21.93], [5.272, 1.246, 14.414], [5.536, 8.162, 17.781], [5.439, 0.833, 20.803], [5.479, 0.522, 17.528], [7.478, 5.91, 17.627], [4.264, 4.997, 13.352], [9.852, 4.207, 19.141], [6.333, 3.903, 14.884], [0.878, 7.82, 15.969], [7.718, 0.794, 19.552], [4.424, 9.534, 17.64], [7.402, 3.313, 19.901], [0.818, 1.398, 17.148], [1.376, 2.727, 15.914], [6.19, 6.326, 15.146], [9.839, 5.079, 16.526], [9.796, 1.8, 18.01], [9.253, 5.52, 18.069]]}, "run_times": ["melt and quench of 2 cells with the learned potential PET-MAD, 64 runs (172 atoms): 2,215 to 5,011 s each on 4 vCPUs (AMD EPYC, Intel Xeon).", "r²SCAN relaxation, 128 runs (172 atoms): 112 to 2,247 s each on 16 vCPUs (AMD EPYC, Intel Xeon).", "HSE06 single point, 4 runs (172 atoms): 556 to 752 s each on 16 vCPUs (AMD EPYC, Intel Xeon)."]}